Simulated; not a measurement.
{"formula": "U2N2Se", "space_group": "P-3m1", "property": "surface energy and work function", "of": {"face": "(0 0 0 1)", "termination": "half a plane of Se, with U at 2.09 Å beneath it as cut"}, "method": {"name": "r²SCAN on a slab", "program": "dft", "known_error": "In our r²SCAN tests on four faces of Fe and Ni, work functions were 0.25 to 1.0 eV too low, and Fe's mean surface energy matched measurement; other magnets' are untested."}, "notes": ["The slab was started in the crystal's magnetic order, and no other was tried at the face.", "Its f electrons can settle in other orbitals than the crystal's, which isn't checked directly. In our tests that moved a metal's surface energy by about 0.1 J/m², and made an oxide's far too high.", "The surface stress is rough: in our test on one face of a metal, it went from 0.8 to 1.9 N/m with the mesh and the thickness.", "The moments are sizes, for each element's outermost atoms, however deep those lie. Each is within a sphere whose radius is about 0.4 of its atom's shortest bond, so a change in that bond at the face changes the value by that alone.", "The cut leaves half of one plane on each side, and a face that ends in a whole plane can have very different values.", "The cut breaks 23.5 U–Se (3.04 Å) bonds per nm², for the two new faces together.", "The slab is bare and stoichiometric. A learned potential (PET-OMat) chose its cut and starting positions, from which r²SCAN relaxed it. A reconstruction may have been missed, and no other thickness was tried.", "The values leave out spin–orbit coupling.", "The remaining notes are on the crystal's structure and ground state.", "A partly filled 5f shell has several states in r²SCAN, and a calculation can end in one that is up to 0.1 eV per atom above the lowest, with another gap and another ranking of the magnetic orders. In our tests, r²SCAN's volumes for metals with moments on uranium ran from 4% too small to 7% too large. In our tests against measurement, r²SCAN bound U₂N₃ too strongly, by 0.12 to 0.15 eV per atom, though it had UN's formation energy right.", "DFT can miss strong correlation in the 5f bands of uranium, so the real states at the Fermi level may be quite different.", "r²SCAN can give a metal moments that are too large, or that the real one lacks, and can choose the wrong order."], "caution": "The crystal's structure or ground state is in some doubt; see the notes after the results.", "structure": {"cell": {"a": 3.841, "c": 7.009}, "sites": [["U", "2d", "1/3", "2/3", 0.2975], ["N", "2d", "1/3", "2/3", 0.6263], ["Se", "1a", 0, 0, 0]], "relaxed_in": "r²SCAN", "starting_structure": "a calculated one from the Materials Project", "slab": {"atoms": 20, "thickness_A": 14.0, "surface_cell": {"a": 3.84, "b": 6.65, "gamma": 90.0}}}, "values": {"surface_energy_J_per_m2": 1.05, "work_function_eV": 4.83, "tensile_surface_stress_averaged_over_directions_N_per_m": -0.6, "outer_atoms_move_out_from_slab_middle_A": {"Se": -0.2}, "moment_within_spheres_of_topmost_atoms_μB": {"U": 1.52}, "their_moment_within_spheres_in_the_crystal_μB": {"U": 1.55}}, "ground_state": {"method": "r²SCAN", "program": "dft", "energy_above_hull_meV_per_atom": 0, "magnetic_order": "antiferromagnetic"}, "notes_on_the_results": {"notes": ["Another cut of this face gives 1.37 J/m², as the mean of its two sides.", "The remaining notes are on the crystal's structure and ground state.", "Learned potentials relaxed some other structures of this formula and put them higher, and DFT didn't calculate them, so one may still be lower.", "The ground state's moments on uranium are the spins alone, without the orbital moments that spin–orbit coupling brings. The real moments on uranium, and their order, may be quite different, and in many such metals they vanish."]}, "run_times": {"this_property": ["The learned potential PET-OMat, first guess at the structure, which DFT may not use (10 atoms): 6 s on 4 vCPUs (Intel Xeon).", "The learned potential PET-OMat, screening and relaxations of candidate slabs, 3 runs (at most 96 atoms): from 18 s (1 face) to 78 s (13 faces) on 16 vCPUs, summing to 2.1 min.", "r²SCAN relaxation in a fixed cell, 5 runs (spin-polarised, cell with vacuum): from 31 s (10 atoms, 100 k-points, 5 steps) to 9.4 min (40 atoms, 30 k-points, 7 steps) on 16 vCPUs (Intel Xeon), summing to 22 min.", "r²SCAN single point, 9 runs (spin-polarised): from 25 s (10 atoms, 1,125 k-points) to 7.5 min (40 atoms, 60 k-points, cell with vacuum) on 16 vCPUs (Intel Xeon), summing to 32 min.", "Together these used 15 vCPU-hours.", "These runs were for 5 cuts of its faces together."]}}